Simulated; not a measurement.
{"formula": "ScNb2Si2", "space_group": "P4/mbm", "property": "relaxed structure and formation energy", "method": {"name": "r²SCAN", "program": "dft", "known_error": "On alloys and other crystals with few anions or none in our tests, it missed measured formation enthalpies by 0.05 eV per atom and volumes by 1.5% on average. Its competing phases and elements may have used any of our builds. Put on one zero, their energies agreed within 0.13 meV per atom in nine of ten, but about one magnetic run in fifty ended in another state."}, "notes": ["A learned potential took the relaxation's first steps, and DFT finished it. No distortion of lower symmetry was looked for, except any that an order of spins or orbitals brings, so the crystal may be unstable against one.", "The hull is built from a list of measured and predicted phases of these elements, in the same method. Most of those were relaxed by a learned potential and then loosely by DFT, which in a few left the potential's cell as it was.", "In our tests the cohesive energies of 22 transition metals missed by 0.4 eV per atom on average, and a compound carries its elements' errors in proportion.", "The states at the Fermi level are averaged over about 0.1 eV.", "The formation energy is relative to hcp Sc (ferromagnetic in r²SCAN, unlike the real metal; the moments lower that metal by about 40 meV per Sc atom), bcc Nb and diamond Si.", "Our list of phases has no other structure of this formula, so none was compared."], "structure": {"cell": {"a": 6.898, "c": 3.455}, "sites": [["Sc", "2a", 0, 0, 0], ["Nb", "4h", 0.169, 0.669, 0.5], ["Si", "4g", 0.3754, 0.8754, 0]], "relaxed_in": "r²SCAN", "before_relaxation": {"source": "a calculated one from the Alexandria database", "space_group": "P4/mbm", "cell": {"a": 6.919, "c": 3.464}, "sites": [["Sc", "2a", 0, 0, 0], ["Nb", "4h", 0.1691, 0.6691, 0.5], ["Si", "4g", 0.375, 0.875, 0]]}}, "values": {"formation_energy_eV_per_atom": -0.764, "energy_above_hull_meV_per_atom": 34, "cohesive_energy_eV_per_atom": 6.01, "band_gap_eV": 0.0, "states_at_fermi_level_per_eV_per_atom": 0.42, "unenhanced_sommerfeld_coefficient_mJ_per_K2_per_mol_of_atoms": 0.99, "density_g_per_cm3": 5.8, "volume_Å3_per_atom": 16.44, "magnetic_order": "none", "dimensions_of_bonding": 3, "is_polar": false, "nearest_neighbours_Å": {"Si–Si": 2.43, "Nb–Si": 2.65, "Sc–Si": 2.73}, "neighbours": {"Sc": "4 Si at 2.73 Å, 8 Nb at 3.09 Å and 2 Sc at 3.46 Å", "Nb": "6 Si (2 at 2.65 and 4 at 2.68 Å), 4 Sc at 3.09 Å and 3 Nb (1 at 3.30 and 2 at 3.46 Å)", "Si": "1 Si at 2.43 Å, 6 Nb (2 at 2.65 and 4 at 2.68 Å) and 2 Sc at 2.73 Å"}, "lowest_mixture_of_other_formulas": [{"formula": "Nb5Si3", "space_group": "I4/mcm", "share_of_atoms": 0.448, "formation_energy_eV_per_atom": -0.738, "structure_is_from": "the Materials Project"}, {"formula": "Sc2Nb3Si4", "space_group": "Pnma", "share_of_atoms": 0.36, "formation_energy_eV_per_atom": -0.867, "structure_is_from": "the Materials Project"}, {"formula": "Sc5Si3", "space_group": "P6_3/mcm", "share_of_atoms": 0.192, "formation_energy_eV_per_atom": -0.81, "structure_is_from": "the Materials Project"}], "energy_above_that_mixture_meV_per_atom": 34}, "notes_on_the_results": {"notes": ["The relaxed crystal is itself among the listed phases, one from Alexandria.", "No lower state came from starting with parallel or opposed spins."]}, "run_times": {"relaxation_and_ground_state": ["The learned potential PET-MAD, first guess at the structure, which DFT may not use (10 atoms): 15 s on 4 vCPUs (AMD EPYC).", "r²SCAN single point, 10 runs: from 8 s (10 atoms, 72 k-points, spin-polarised) to 25 s (20 atoms, 96 k-points, spin-polarised, light settings) on 4 vCPUs (AMD EPYC), summing to 2.6 min.", "r²SCAN single point (20 atoms, 96 k-points, spin-polarised, light settings): 11 s on 16 vCPUs (AMD EPYC).", "r²SCAN relaxation (10 atoms, 224 k-points, 5 steps): 16 s on 4 vCPUs (AMD EPYC).", "r²SCAN single point with band energies (10 atoms, 256 k-points, bands at 148 k-points): 7 s on 16 vCPUs (AMD EPYC).", "Together these used 17 vCPU-minutes."]}}